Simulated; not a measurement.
{"series": "Cd in conducting nitrides, on a non-metal's site", "what_changes": "the host", "about": "These values are gathered from the members' own records, and the series may have further members that aren't given here. A pair of members is compared in the methods that have both. The methods disagree on it if two put it in opposite orders, each by more than any stated margin, and it's otherwise too close to tell if one is within that margin. Signs are counted likewise. A percentage is null where the mean size is within the margin. Agreement between methods doesn't show that they're right.", "quantities": [{"quantity": "the solution energy from the guest's element, with the replaced atom going to its own pure element, in eV", "methods_and_checks": ["Calculated in the DFT code at 0 K, at r²SCAN's structures, which began from a learned potential's search. The other methods are single points. These solution energies haven't been checked against measurements."], "members": [{"member": "TiN (N site)", "r²SCAN": 10.69, "PBEsol": 10.06, "RPBE": 9.42, "optB86b-vdW": 10.05}, {"member": "Ti₂AlN (N site)", "r²SCAN": 10.88, "PBEsol": 10.61, "RPBE": 9.78, "optB86b-vdW": 10.45}, {"member": "Ti₂N (N site)", "r²SCAN": 9.85, "PBEsol": 9.73, "RPBE": 8.96, "optB86b-vdW": 9.53}, {"member": "ordered TiAlN₂ (N site)", "r²SCAN": 13.22, "PBEsol": 12.15, "RPBE": 11.55, "optB86b-vdW": 12.25}, {"member": "ordered Ti₂CN (C site)", "r²SCAN": 7.99, "PBEsol": 7.24, "RPBE": 7.41, "optB86b-vdW": 7.32}, {"member": "ordered Ti₂CN (N site)", "r²SCAN": 9.22, "PBEsol": 8.8, "RPBE": 8.13, "optB86b-vdW": 8.79}, {"member": "V₂N (N site)", "r²SCAN": 9.6, "PBEsol": 9.74, "RPBE": 8.83, "optB86b-vdW": 9.46}, {"member": "hexagonal VN (N site)", "note": "Its own record lists a doubt.", "r²SCAN": 13.22, "PBEsol": 13.26, "RPBE": 12.16, "optB86b-vdW": 13.0}, {"member": "ZrN (N site)", "r²SCAN": 9.86, "PBEsol": 9.52, "RPBE": 8.91, "optB86b-vdW": 9.54}, {"member": "Nb₂N (N site)", "r²SCAN": 9.42, "PBEsol": 9.71, "RPBE": 8.79, "optB86b-vdW": 9.51}, {"member": "Nb₄N₃ (N site)", "r²SCAN": 9.59, "PBEsol": 9.69, "RPBE": 8.86, "optB86b-vdW": 9.49}, {"member": "hexagonal NbN (N site)", "note": "Its own record lists a doubt.", "r²SCAN": 12.9, "PBEsol": 12.49, "RPBE": 11.77, "optB86b-vdW": 12.43}, {"member": "orthorhombic MoN (N site)", "note": "Its own record lists a doubt.", "r²SCAN": 9.11, "PBEsol": 8.56, "RPBE": 7.98, "optB86b-vdW": 8.54}, {"member": "tetragonal Mo₂N (N site)", "note": "Its own record lists a doubt.", "r²SCAN": 8.33, "PBEsol": 8.55, "RPBE": 7.61, "optB86b-vdW": 8.34}, {"member": "HfN (N site)", "r²SCAN": 10.63, "PBEsol": 10.3, "RPBE": 9.59, "optB86b-vdW": 10.28}, {"member": "Ta₂N (N site)", "r²SCAN": 10.39, "PBEsol": 10.47, "RPBE": 9.59, "optB86b-vdW": 10.28}, {"member": "Ta₄N₅ (N site)", "r²SCAN": 5.75, "PBEsol": 5.49, "RPBE": 5.23, "optB86b-vdW": 5.57}, {"member": "Ta₅N₆ (N site)", "note": "Its own record lists a doubt.", "r²SCAN": 5.33, "PBEsol": 5.58, "RPBE": 5.07, "optB86b-vdW": 5.49}, {"member": "ordered Ta₄N₃ (N site)", "note": "Its own record lists a doubt.", "r²SCAN": 9.94, "PBEsol": 10.14, "RPBE": 9.18, "optB86b-vdW": 9.87}, {"member": "ordered TiTaN₂ (N site)", "r²SCAN": 9.94, "PBEsol": 9.97, "RPBE": 9.1, "optB86b-vdW": 9.82}, {"member": "ε-TaN (N site)", "note": "Its own record lists a doubt.", "r²SCAN": 12.0, "PBEsol": 11.46, "RPBE": 10.82, "optB86b-vdW": 11.43}, {"member": "θ-TaN (N site)", "note": "Its own record lists a doubt.", "r²SCAN": 14.03, "PBEsol": 13.56, "RPBE": 12.77, "optB86b-vdW": 13.49}, {"member": "NbO-type WN (N site)", "r²SCAN": 5.6, "PBEsol": 5.54, "RPBE": 5.17, "optB86b-vdW": 5.59}, {"member": "tetragonal W₂N (N site)", "note": "Its own record lists a doubt.", "r²SCAN": 9.62, "PBEsol": 9.39, "RPBE": 8.56, "optB86b-vdW": 9.28}], "agreement": {"margin": 0.05, "all methods": {"on_each_member's_sign": {"agree": 24, "disagree": 0}, "on_each_pair's_order": {"agree": 252, "disagree": 10, "too_close_to_tell": 14}}, "PBEsol against r²SCAN": {"on_each_member's_sign": {"agree": 24, "disagree": 0}, "on_each_pair's_order": {"agree": 252, "disagree": 10, "too_close_to_tell": 14}, "mean_difference": -0.212, "mean_absolute_difference_as_percent_of_the_mean_size": 3.3, "mean_absolute_difference_in_changes_between_members_as_percent_of_their_mean_size": 16.1}, "RPBE against r²SCAN": {"on_each_member's_sign": {"agree": 24, "disagree": 0}, "on_each_pair's_order": {"agree": 263, "disagree": 4, "too_close_to_tell": 9}, "mean_difference": -0.911, "mean_absolute_difference_as_percent_of_the_mean_size": 9.2, "mean_absolute_difference_in_changes_between_members_as_percent_of_their_mean_size": 14.0}, "optB86b-vdW against r²SCAN": {"on_each_member's_sign": {"agree": 24, "disagree": 0}, "on_each_pair's_order": {"agree": 258, "disagree": 4, "too_close_to_tell": 14}, "mean_difference": -0.305, "mean_absolute_difference_as_percent_of_the_mean_size": 3.3, "mean_absolute_difference_in_changes_between_members_as_percent_of_their_mean_size": 12.5}}}, {"quantity": "the migration barrier of the guest and a vacancy as a pair, along the easiest direction, in eV", "methods_and_checks": ["Calculated in the DFT code at 0 K, at r²SCAN's structures, which began from a learned potential's search. The other methods are single points. In compounds, activation energies were on average 51% off the measured ones, and 9 of 10 were too high. That misses our mark for the values."], "members": [{"member": "TiN (N site)", "r²SCAN": 3.37, "PBEsol": 3.24, "RPBE": 2.96, "optB86b-vdW": 3.25}, {"member": "ordered TiAlN₂ (N site)", "r²SCAN": 3.82, "PBEsol": 3.36, "RPBE": 3.23, "optB86b-vdW": 3.42}, {"member": "hexagonal VN (N site)", "note": "A host atom's hop limits the path, and atoms can take wrong sites well under its top. Cycles with two host atoms on wrong sites weren't tried, so the barrier is an upper bound. Its own record lists a doubt.", "r²SCAN": 3.69, "PBEsol": 3.49, "RPBE": 3.14, "optB86b-vdW": 3.4}, {"member": "ZrN (N site)", "note": "Its own record lists a doubt.", "r²SCAN": 3.17, "PBEsol": 3.16, "RPBE": 2.88, "optB86b-vdW": 3.19}, {"member": "hexagonal NbN (N site)", "note": "A host atom's hop limits the path, and atoms can take wrong sites well under its top. Cycles with two host atoms on wrong sites weren't tried, so the barrier is an upper bound. Its own record lists a doubt.", "r²SCAN": 3.06, "PBEsol": 2.77, "RPBE": 2.69, "optB86b-vdW": 2.79}, {"member": "HfN (N site)", "r²SCAN": 3.19, "PBEsol": 3.25, "RPBE": 2.9, "optB86b-vdW": 3.23}, {"member": "ordered TiTaN₂ (N site)", "r²SCAN": 2.45, "PBEsol": 2.69, "RPBE": 2.3, "optB86b-vdW": 2.64}, {"member": "θ-TaN (N site)", "note": "Its own record lists a doubt.", "r²SCAN": 3.88, "PBEsol": 3.41, "RPBE": 3.46, "optB86b-vdW": 3.51}], "agreement": {"margin": 0.05, "all methods": {"on_each_member's_sign": {"agree": 8, "disagree": 0}, "on_each_pair's_order": {"agree": 23, "disagree": 2, "too_close_to_tell": 3}}, "PBEsol against r²SCAN": {"on_each_member's_sign": {"agree": 8, "disagree": 0}, "on_each_pair's_order": {"agree": 23, "disagree": 2, "too_close_to_tell": 3}, "mean_difference": -0.157, "mean_absolute_difference_as_percent_of_the_mean_size": 7.0, "mean_absolute_difference_in_changes_between_members_as_percent_of_their_mean_size": 54.5}, "RPBE against r²SCAN": {"on_each_member's_sign": {"agree": 8, "disagree": 0}, "on_each_pair's_order": {"agree": 27, "disagree": 0, "too_close_to_tell": 1}, "mean_difference": -0.384, "mean_absolute_difference_as_percent_of_the_mean_size": 11.5, "mean_absolute_difference_in_changes_between_members_as_percent_of_their_mean_size": 30.9}, "optB86b-vdW against r²SCAN": {"on_each_member's_sign": {"agree": 8, "disagree": 0}, "on_each_pair's_order": {"agree": 25, "disagree": 0, "too_close_to_tell": 3}, "mean_difference": -0.15, "mean_absolute_difference_as_percent_of_the_mean_size": 6.4, "mean_absolute_difference_in_changes_between_members_as_percent_of_their_mean_size": 46.7}}}, {"quantity": "the activation energy at a fixed concentration of vacancies, in eV", "methods_and_checks": ["Calculated in the DFT code at 0 K, at r²SCAN's structures, which began from a learned potential's search. The other methods are single points. In compounds, activation energies were on average 51% off the measured ones, and 9 of 10 were too high. That misses our mark for the values."], "members": [{"member": "TiN (N site)", "r²SCAN": 3.26, "PBEsol": 3.2, "RPBE": 2.89, "optB86b-vdW": 3.22}, {"member": "ordered TiAlN₂ (N site)", "r²SCAN": 2.28, "PBEsol": 2.35, "RPBE": 2.01, "optB86b-vdW": 2.27}, {"member": "hexagonal VN (N site)", "note": "A host atom's hop limits the path, and atoms can take wrong sites well under its top. Cycles with two host atoms on wrong sites weren't tried, so the barrier is an upper bound. Its own record lists a doubt.", "r²SCAN": 2.61, "PBEsol": 2.29, "RPBE": 2.1, "optB86b-vdW": 2.2}, {"member": "ZrN (N site)", "note": "Its own record lists a doubt.", "r²SCAN": 3.0, "PBEsol": 3.05, "RPBE": 2.77, "optB86b-vdW": 3.05}, {"member": "hexagonal NbN (N site)", "note": "A host atom's hop limits the path, and atoms can take wrong sites well under its top. Cycles with two host atoms on wrong sites weren't tried, so the barrier is an upper bound. Its own record lists a doubt.", "r²SCAN": 2.33, "PBEsol": 2.01, "RPBE": 1.98, "optB86b-vdW": 2.06}, {"member": "HfN (N site)", "r²SCAN": 2.91, "PBEsol": 3.0, "RPBE": 2.65, "optB86b-vdW": 2.95}, {"member": "ordered TiTaN₂ (N site)", "r²SCAN": 2.1, "PBEsol": 1.73, "RPBE": 1.7, "optB86b-vdW": 1.85}, {"member": "θ-TaN (N site)", "note": "Its own record lists a doubt.", "r²SCAN": 2.98, "PBEsol": 2.59, "RPBE": 2.56, "optB86b-vdW": 2.63}], "agreement": {"margin": 0.05, "all methods": {"on_each_member's_sign": {"agree": 8, "disagree": 0}, "on_each_pair's_order": {"agree": 23, "disagree": 2, "too_close_to_tell": 3}}, "PBEsol against r²SCAN": {"on_each_member's_sign": {"agree": 8, "disagree": 0}, "on_each_pair's_order": {"agree": 23, "disagree": 2, "too_close_to_tell": 3}, "mean_difference": -0.156, "mean_absolute_difference_as_percent_of_the_mean_size": 7.8, "mean_absolute_difference_in_changes_between_members_as_percent_of_their_mean_size": 49.6}, "RPBE against r²SCAN": {"on_each_member's_sign": {"agree": 8, "disagree": 0}, "on_each_pair's_order": {"agree": 25, "disagree": 1, "too_close_to_tell": 2}, "mean_difference": -0.351, "mean_absolute_difference_as_percent_of_the_mean_size": 13.1, "mean_absolute_difference_in_changes_between_members_as_percent_of_their_mean_size": 22.7}, "optB86b-vdW against r²SCAN": {"on_each_member's_sign": {"agree": 8, "disagree": 0}, "on_each_pair's_order": {"agree": 24, "disagree": 2, "too_close_to_tell": 2}, "mean_difference": -0.155, "mean_absolute_difference_as_percent_of_the_mean_size": 6.6, "mean_absolute_difference_in_changes_between_members_as_percent_of_their_mean_size": 44.1}}}, {"quantity": "the binding energy of the lowest pair of the guest and a vacancy, positive where they attract, in eV", "methods_and_checks": ["Calculated in the DFT code at 0 K, at r²SCAN's structures, which began from a learned potential's search. The other methods are single points. In compounds, activation energies were on average 51% off the measured ones, and 9 of 10 were too high. That misses our mark for the values."], "members": [{"member": "TiN (N site)", "r²SCAN": 0.11, "PBEsol": 0.04, "RPBE": 0.06, "optB86b-vdW": 0.03}, {"member": "ordered TiAlN₂ (N site)", "r²SCAN": 1.54, "PBEsol": 1.01, "RPBE": 1.22, "optB86b-vdW": 1.15}, {"member": "hexagonal VN (N site)", "note": "A host atom's hop limits the path, and atoms can take wrong sites well under its top. Cycles with two host atoms on wrong sites weren't tried, so the barrier is an upper bound. Its own record lists a doubt.", "r²SCAN": 1.08, "PBEsol": 1.2, "RPBE": 1.04, "optB86b-vdW": 1.2}, {"member": "ZrN (N site)", "note": "Its own record lists a doubt.", "r²SCAN": 0.17, "PBEsol": 0.11, "RPBE": 0.12, "optB86b-vdW": 0.14}, {"member": "hexagonal NbN (N site)", "note": "A host atom's hop limits the path, and atoms can take wrong sites well under its top. Cycles with two host atoms on wrong sites weren't tried, so the barrier is an upper bound. Its own record lists a doubt.", "r²SCAN": 0.74, "PBEsol": 0.75, "RPBE": 0.71, "optB86b-vdW": 0.73}, {"member": "HfN (N site)", "r²SCAN": 0.27, "PBEsol": 0.26, "RPBE": 0.25, "optB86b-vdW": 0.28}, {"member": "ordered TiTaN₂ (N site)", "r²SCAN": 0.36, "PBEsol": 0.96, "RPBE": 0.61, "optB86b-vdW": 0.8}, {"member": "θ-TaN (N site)", "note": "Its own record lists a doubt.", "r²SCAN": 0.9, "PBEsol": 0.82, "RPBE": 0.9, "optB86b-vdW": 0.87}], "agreement": {"margin": 0.05, "all methods": {"on_each_member's_sign": {"agree": 7, "disagree": 0, "too_close_to_tell": 1}, "on_each_pair's_order": {"agree": 24, "disagree": 3, "too_close_to_tell": 1}}, "PBEsol against r²SCAN": {"on_each_member's_sign": {"agree": 7, "disagree": 0, "too_close_to_tell": 1}, "on_each_pair's_order": {"agree": 24, "disagree": 3, "too_close_to_tell": 1}, "mean_difference": -0.0025, "mean_absolute_difference_as_percent_of_the_mean_size": 28.6, "mean_absolute_difference_in_changes_between_members_as_percent_of_their_mean_size": 54.7}, "RPBE against r²SCAN": {"on_each_member's_sign": {"agree": 8, "disagree": 0}, "on_each_pair's_order": {"agree": 28, "disagree": 0}, "mean_difference": -0.0325, "mean_absolute_difference_as_percent_of_the_mean_size": 14.7, "mean_absolute_difference_in_changes_between_members_as_percent_of_their_mean_size": 25.8}, "optB86b-vdW against r²SCAN": {"on_each_member's_sign": {"agree": 7, "disagree": 0, "too_close_to_tell": 1}, "on_each_pair's_order": {"agree": 26, "disagree": 1, "too_close_to_tell": 1}, "mean_difference": 0.00375, "mean_absolute_difference_as_percent_of_the_mean_size": 21.5, "mean_absolute_difference_in_changes_between_members_as_percent_of_their_mean_size": 41.3}}}]}